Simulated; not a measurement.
{"formula": "SrMn(PO4)2", "space_group": "P-1", "property": "magnetic ordering temperature, exchange couplings and magnons", "method": {"name": "r²SCAN+U (U = 1.7 eV on Mn) fit to collinear orders' energies, with a classical Monte Carlo", "program": "The DFT code and UppASD 6.0.2", "known_error": "On oxides and fluorides with a U it was mostly too low, and came within a quarter of the measured ordering temperature for 7 of 9 in our first test but only 1 of 11 in a second, where it gave 0.1 to 2 times the measured one, and it was far too high for a ferromagnetic iodide."}, "notes": ["These values belong to the calculated collinear order, which may well not be the real one, and another order would have others.", "The couplings are from the energies of collinear orders, with the relaxed crystal held. 18 runs were made, in cells of up to 48 atoms. The k-meshes have 18 to 36 points.", "The Curie–Weiss temperature is much rougher than an ordering temperature, and can have the wrong sign where couplings compete.", "A coupling's neighbours are the number of such pairs that an atom of its first site has, on average.", "With the same couplings, quantum spins S would have mean-field and Curie–Weiss temperatures (S + 1)/S times as large as these classical ones.", "With a U the couplings and magnons may still be too strong. Classical spins order too low, which can hide that in the temperature.", "The remaining notes are on the crystal's structure and ground state.", "In our tests on oxides, the gap in r²SCAN with a U missed measured ones by 0.5 eV on average, and was about as often too wide as too narrow.", "r²SCAN+U can choose the wrong magnetic order, or give one to a crystal that really has none."], "caution": "Some of these results are doubtful; see the notes after them.", "structure": {"cell": {"a": 5.43, "b": 6.802, "c": 8.954, "alpha": 109.1, "beta": 99.92, "gamma": 98.91}, "sites": [["Sr", "2i", 0.2825, 0.2519, 0.0404], ["Mn", "2i", 0.3489, 0.6533, 0.438], ["P", "2i", 0.1338, 0.4655, 0.6927], ["P", "2i", 0.3795, 0.9546, 0.2465], ["O", "2i", 0.0452, 0.7489, 0.4372], ["O", "2i", 0.0784, 0.4029, 0.3002], ["O", "2i", 0.1258, 0.9389, 0.1388], ["O", "2i", 0.2561, 0.476, 0.8588], ["O", "2i", 0.3583, 0.5316, 0.614], ["O", "2i", 0.3887, 0.7307, 0.2642], ["O", "2i", 0.4024, -0.0174, 0.8243], ["O", "2i", 0.4029, 0.1188, 0.4201]], "relaxed_in": "r²SCAN+U (U = 1.7 eV on Mn)", "starting_structure": "a calculated one from the Materials Project"}, "values": {"curie_temperature_K": 7.5, "mean_field_temperature_K": 22, "curie_weiss_temperature_K": 22, "model_keeps_the_order": true, "magnon_bandwidth_meV": 6.7, "mean_spins_with_what_they_induce_μB": {"Mn": 3.0}, "chief_couplings": [{"pair": "Mn–Mn", "distance_Å": 3.2, "neighbours": 1, "J_meV": 1.65}, {"pair": "Mn–Mn", "distance_Å": 4.44, "neighbours": 1, "J_meV": 2.75}, {"pair": "Mn–Mn", "distance_Å": 4.52, "neighbours": 1, "J_meV": 0.47}, {"pair": "Mn–Mn", "distance_Å": 5.43, "neighbours": 2, "J_meV": 0.29}, {"pair": "Mn–Mn", "distance_Å": 6.8, "neighbours": 2, "J_meV": 0.06}]}, "ground_state": {"method": "r²SCAN+U", "program": "dft", "energy_above_hull_meV_per_atom": 100, "magnetic_order": "ferromagnetic", "kind_of_order_is_decided_in_this_method": false}, "notes_on_the_results": {"notes": ["They are fitted to E = −Σ J e·e over pairs of unit vectors, so a positive J favours parallel spins. There are 7 couplings, out to 7.5 Å, which take in those of longer bonds. Of the couplings, 2 are too small to tell from none, and taken as none. The fit misses the energies by 0.01 meV per spin, where those energies span 5.0 meV per spin.", "All of one atom's couplings add up to: Mn +5.57 meV.", "In the model this order is stable against every small turn, so no spiral, canting or other order lies lower.", "In one direction its order has next to no stiffness, since its layers or chains are hardly coupled or since couplings cancel, and a lone layer or chain of such spins never quite orders. So the Monte Carlo's figure is only an estimate: the temperature at which the order spreads across the finite sample that was simulated, or across one of its layers. Whether and where the real crystal orders would depend on its anisotropy and on quantum fluctuations, which are left out.", "The magnons are from linear spin-wave theory without anisotropy, and some spins twist almost freely, at least in one direction, so no stiffness is given for the long waves.", "The remaining notes are on the crystal's structure and ground state.", "The crystal's relaxation moved far from the starting structure.", "The crystal lies 100 meV per atom above another structure of this formula, one from OQMD in space group C2/m.", "The magnetic order is undecided, since the lowest states are too close to rank with confidence."]}, "run_times": {"this_property": ["r²SCAN+U single point, 18 runs (spin-polarised): from 10 s (48 atoms, 18 k-points) to 57 s (48 atoms, 24 k-points) on 16 vCPUs, summing to 5.3 min.", "UppASD, classical Heisenberg Monte Carlo temperature scan with the model's ground state and spin waves (2 spins and 7 couplings per cell, supercells of some thousands of spins): 18 s on 16 vCPUs (Intel Xeon).", "Together these used 90 vCPU-minutes."]}}